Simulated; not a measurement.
{"formula": "LaRh5P3", "space_group": "Cmcm", "property": "plasma frequency and Fermi velocity", "method": {"name": "r²SCAN", "program": "The DFT code and BoltzTraP2 26.3.1", "known_error": "In our tests on 28 metals, its plasma frequencies missed the measured ones by 13% in the median and were mostly too high, most of all in the magnets Fe and FeSn, at 1.7 and 2.6 times the measured."}, "notes": ["BoltzTraP2 interpolated the bands from 339 irreducible k-points. The sums over the Fermi surface are at 300 K, without spin–orbit coupling. The plasma frequency is Drude's, unscreened. All electrons are taken to have one mean free path λ, which isn't calculated. Correlations that make electrons heavier are left out."], "values": {"plasma_frequency_eV": 2.29, "rms_fermi_velocity_1e5_m_per_s": 2.7, "resistivity_times_mean_free_path_1e-16_ohm_m2": 26.9, "lowest_plasma_frequency_eV": 1.29, "highest_plasma_frequency_eV": 2.77, "resistivity_times_mean_free_path_along_best_axis_1e-16_ohm_m2": 18.8, "resistivity_times_mean_free_path_along_worst_axis_1e-16_ohm_m2": 73.7}, "structure": {"cell": {"a": 3.893, "b": 12.03, "c": 12.186}, "sites": [["La", "4c", 0, 0.1525, 0.25], ["Rh", "4a", 0, 0, 0], ["Rh", "8f", 0, 0.2093, 0.576], ["Rh", "8f", 0, 0.4393, 0.1403], ["P", "4c", 0, 0.8841, 0.25], ["P", "8f", 0, 0.3892, 0.5436]], "relaxed_in": "r²SCAN", "starting_structure": "a calculated one from the Alexandria database"}, "ground_state": {"method": "r²SCAN", "program": "dft", "energy_above_hull_meV_per_atom": 76, "magnetic_order": "none"}, "notes_on_the_results": {"notes": ["The plasma frequency is 2.77 eV along c, 2.53 along a and 1.29 along b, with a root mean square of 2.29.", "The resistivity times λ is 18.8 × 10⁻¹⁶ Ω m² along c, 22.4 along a and 73.7 along b, with a harmonic mean of 26.9."]}, "run_times": {"this_property": ["r²SCAN single point with band energies, 5 runs (18 atoms, 180 k-points): from 15 s (bands at 66 k-points) to 77 s (bands at 339 k-points) on 16 vCPUs, summing to 3.8 min.", "BoltzTraP2, band interpolation and Boltzmann transport, 3 runs (18 atoms, 7 bands): from 4 s (66 irreducible k-points) to 5 s (339 irreducible k-points) on 4 vCPUs (AMD EPYC), summing to 13 s.", "Together these used 61 vCPU-minutes."]}}